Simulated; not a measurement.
{"formula": "ScNbCoRu", "space_group": "F-43m", "property": "magnetic ground state among collinear orders", "method": {"name": "r²SCAN", "program": "dft", "known_error": "On metals of V to Ni other than oxides and halides in our tests, it told rightly whether a magnet has a net moment or is an antiferromagnet in 82 of 96, made strong magnets' net moments 14% too large on average, and gave moments to 13 of 22 that have no magnetic order. Its competing phases and elements may have used any of our builds. Put on one zero, their energies agreed within 0.13 meV per atom in nine of ten, but about one magnetic run in fifty ended in another state."}, "notes": ["The moments are spins alone, and a site's is that within a sphere whose radius is about 0.4 of its atom's shortest bond.", "The polarisation is averaged over about 0.1 eV.", "Moments that are too large can reverse the polarisation's sign, as they do in iron.", "r²SCAN puts the magnetic metals Cr, Fe and Co too low in energy beside many of their compounds, so one that has been made can seem unstable, most of all where that element is among its competing phases.", "In our tests r²SCAN made most magnetic metals' net moments too large, a few by over half. A weak moment can be several times too large, and even a large one may not be real."], "caution": "Some of these results are doubtful; see the notes after them.", "values": {"magnetic_order": "ferromagnetic", "kind_of_order_is_decided_in_this_method": true, "net_moment_μB_per_formula_unit": 1.1, "magnetisation_T": 0.21, "site_moments_μB": {"Sc": -0.1, "Nb": -0.09, "Co": 1.47, "Ru": 0.13}, "spin_polarisation_at_fermi_level_percent": 79, "list_of_orders": [{"order": "parallel spins", "energy_meV_per_magnetic_atom": 0}, {"order": "spins opposed in 2/3 of the Co–Co pairs at 4.45 Å and none at 6.29 Å", "energy_meV_per_magnetic_atom": 13.3}, {"order": "spins opposed in 1/3 of the Co–Co pairs at 4.45 Å and 1/3 at 6.29 Å", "energy_meV_per_magnetic_atom": 48}, {"order": "spins opposed in 2/3 of the Co–Co pairs at 4.45 Å and 1/3 at 6.29 Å", "energy_meV_per_magnetic_atom": 53}]}, "structure": {"cell": {"a": 6.287}, "sites": [["Sc", "4a", 0, 0, 0], ["Nb", "4b", 0.5, 0.5, 0.5], ["Co", "4c", 0.25, 0.25, 0.25], ["Ru", "4d", 0.75, 0.75, 0.75]], "relaxed_in": "r²SCAN", "starting_structure": "a calculated one from the Alexandria database"}, "ground_state": {"method": "r²SCAN", "program": "dft", "energy_above_hull_meV_per_atom": 42}, "notes_on_the_results": {"notes": ["By their coarse meshes of k-points, the list's energies can be several meV off.", "This is the lowest state found from six collinear starts. The list's distances and energies, per Co, are from rougher runs with fewer k-points, on the structure relaxed from parallel spins. With the two compared states relaxed and with the full k-points, the best other state lies 13.0 meV per Co higher. The list leaves out further states, from +110 up."]}}